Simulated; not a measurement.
{"formula": "C10H15N3O4", "space_group": "Pc", "property": "orbital make-up of the electronic states", "method": {"name": "r²SCAN+rVV10, with Löwdin's projections of the states", "program": "our DFT code", "known_error": "In our tests on 61 crystals, our DFT code and VASP agreed within 0.05 eV on a centre and 1 point on a share nine times in ten, but another choice of orbitals often changes a share by 10 to 60% of itself, and typically moves a centre by 0.1 eV, or by 0.3 for an early metal's d and 0.7 for a metal's p."}, "notes": ["Our DFT code projects the states on free atoms' orbitals, made orthogonal by Löwdin's method, and our own script averages over energy, so counts and shares are approximate.", "A shell's centre is the mean energy of the middle 80% of its filled states, over all its element's atoms, and its marks are the means around their 10% and 90% points. Its count includes its share of the bonds, so a formally empty shell has one too.", "Energies are from the valence-band top, and states are counted down to −12 eV. A shell may have gaps between its marks, so its centre is a mean and needn't be a level. Weight in a distant band can pull a mark far out, and the centre too.", "The shares of the highest filled and the lowest empty state are means over any states that are degenerate with them. Those within 0.3 eV can differ, since a flatter band nearby can outweigh that state.", "The rest of the states lies in shells that aren't named, such as most elements' outer s, or in no orbital, as between the atoms."], "caution": "Some of these results are doubtful; see the notes after them.", "structure": {"cell": {"a": 5.58, "b": 10.8, "c": 9.429, "beta": 102.55}, "sites": [["C", "2a", 0, 0.0105, 0], ["C", "2a", 0.0192, 0.3352, 0.7367], ["C", "2a", 0.0259, 0.1407, 0.991], ["C", "2a", 0.2082, 0.313, 0.8777], ["C", "2a", 0.4056, 0.351, 0.4532], ["C", "2a", 0.5479, 0.4167, 0.3563], ["C", "2a", 0.6977, 0.0391, 0.1429], ["C", "2a", 0.7164, 0.1679, 0.1331], ["C", "2a", 0.8369, 0.0391, 0.5735], ["C", "2a", 0.8758, 0.2181, 0.0566], ["H", "2a", 0.0759, 0.2864, 0.6481], ["H", "2a", 0.1101, 0.0487, 0.4463], ["H", "2a", 0.1585, 0.4892, 0.2027], ["H", "2a", 0.1806, 0.3752, 0.964], ["H", "2a", 0.208, 0.3545, 0.4094], ["H", "2a", 0.2845, 0.1242, 0.8702], ["H", "2a", 0.3937, 0.3292, 0.8617], ["H", "2a", 0.4499, 0.3899, 0.5626], ["H", "2a", 0.4602, 0.2535, 0.4599], ["H", "2a", 0.601, 0.2269, 0.1826], ["H", "2a", 0.8116, 0.1379, 0.5781], ["H", "2a", 0.8407, 0.2993, 0.7469], ["H", "2a", 0.8831, 0.3176, 0.0451], ["H", "2a", 0.8839, 0.4713, 0.5909], ["H", "2a", 0.896, 0.5109, 0.7697], ["O", "2a", 0.4178, 0.055, 0.2881], ["O", "2a", 0.4483, 0.4383, 0.2258], ["O", "2a", 0.5118, 0.1283, 0.7228], ["O", "2a", 0.7701, 0.4451, 0.4112], ["N", "2a", 0.1931, 0.1856, 0.9208], ["N", "2a", 0.5342, 0.0133, 0.7214], ["N", "2a", 0.988, 0.4676, 0.6973]], "relaxed_in": "r²SCAN+rVV10", "starting_structure": "a measured one from the Crystallography Open Database"}, "values": {"filled_shells": {"C 2p": {"electrons_per_atom": 2.7, "centre_eV": -5.43, "lower_mark_eV": -9.4, "upper_mark_eV": -1.9}, "H 1s": {"electrons_per_atom": 0.6, "centre_eV": -6.21, "lower_mark_eV": -10.0, "upper_mark_eV": -3.7}, "O 2p": {"electrons_per_atom": 4.6, "centre_eV": -3.57, "lower_mark_eV": -8.3, "upper_mark_eV": -1.2}, "N 2p": {"electrons_per_atom": 3.1, "centre_eV": -7.06, "lower_mark_eV": -9.6, "upper_mark_eV": -1.9}}, "shares_within_0.3_eV_of_the_valence_band_top_percent": {"C 2p": 51, "N 2p": 34, "O 2p": 12, "H 1s": 1, "the rest": 2}, "shares_within_0.3_eV_of_the_conduction_band_bottom_percent": {"O 2p": 37, "N 2p": 32, "C 2p": 27, "H 1s": 1, "the rest": 3}, "shares_of_the_highest_filled_state_percent": {"C 2p": 51, "N 2p": 32, "O 2p": 13, "H 1s": 1, "the rest": 2}, "shares_of_the_lowest_empty_state_percent": {"O 2p": 38, "N 2p": 30, "C 2p": 28, "the rest": 4}}, "ground_state": {"method": "r²SCAN+rVV10", "program": "our DFT code", "energy_above_hull_meV_per_atom": 239, "magnetic_order": "none"}, "notes_on_the_results": {"notes": ["What a shell has below the lowest energy that is counted, as in the 2s bands of N, O and F, is left out, so its count can be short. That limit may run through a band here, so the marks and centres of H 1s may depend on it.", "The remaining notes are on the crystal's structure and ground state.", "Its volume ends 7% smaller than in the measured structure from which it began. The calculation leaves out thermal and zero-point expansion.", "In our tests on crystals of molecules, so narrow a gap in r²SCAN+rVV10 was typically 25 to 40% narrower than HSE06's, which may itself be too narrow."]}, "run_times": {"this_property": ["Our DFT code, r²SCAN+rVV10 single point with density of states (64 atoms, 45 k-points, 360-point k-mesh for the density of states): 2.9 min on 16 vCPUs (AMD EPYC)."]}}